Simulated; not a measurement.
{"formula": "YFe2Ga2B", "space_group": "P4/mmm", "property": "relaxed structure and formation energy", "method": {"name": "r²SCAN", "program": "dft", "known_error": "On magnetic metals in our tests, it missed measured formation enthalpies by 0.08 eV per atom and volumes by 2% on average. Its competing phases and elements may have used any of our builds. Put on one zero, their energies agreed within 0.13 meV per atom in nine of ten, but about one magnetic run in fifty ended in another state."}, "notes": ["A learned potential took the relaxation's first steps, and DFT finished it. No distortion of lower symmetry was looked for, except any that an order of spins or orbitals brings, so the crystal may be unstable against one.", "The hull is built from a list of measured and predicted phases of these elements, in the same method. Most of those were relaxed by a learned potential and then loosely by DFT, which in a few left the potential's cell as it was.", "In our tests the cohesive energies of 22 transition metals missed by 0.4 eV per atom on average, and a compound carries its elements' errors in proportion.", "The states at the Fermi level are averaged over about 0.1 eV.", "Our list of phases has no other structure of this formula, so none was compared.", "r²SCAN puts the magnetic metals Cr, Fe and Co too low in energy beside many of their compounds, so one that has been made can seem unstable, most of all where that element is among its competing phases. In our tests, the formation energies of CoSb, Co₂P, Zr₂Co, HfCo₂, FeGe, FeSi and Cr₃Si lay about 0.1 to 0.2 eV per atom above measured ones, but those of Pt's alloys with Cr or Fe (CrPt₃, FePt, FePt₃ and Fe₃Pt) lay about as far below.", "r²SCAN can give a metal moments that are too large, or that the real one lacks, and can choose the wrong order."], "caution": "Some of these results are doubtful; see the notes after them.", "values": {"formation_energy_eV_per_atom": -0.386, "energy_above_hull_meV_per_atom": 123, "cohesive_energy_eV_per_atom": 4.61, "band_gap_eV": 0.0, "states_at_fermi_level_per_eV_per_atom": 0.39, "unenhanced_sommerfeld_coefficient_mJ_per_K2_per_mol_of_atoms": 0.93, "density_g_per_cm3": 6.66, "volume_Å3_per_atom": 14.57, "magnetic_order": "antiferromagnetic", "kind_of_order_is_decided_in_this_method": true, "net_moment_μB_per_formula_unit": 0.0, "dimensions_of_bonding": 3, "is_polar": false, "nearest_neighbours_Å": {"Fe–B": 2.0, "Fe–Ga": 2.49, "Y–B": 2.73}, "neighbours": {"Y": "2 B at 2.73 Å (180° apart) and 8 Ga at 3.10 Å", "Fe": "2 B at 2.00 Å (180° apart), 4 Ga at 2.49 Å and 4 Fe at 2.83 Å", "Ga": "4 Fe at 2.49 Å, 1 Ga at 2.50 Å and 4 Y at 3.10 Å [1 more Ga at 2.95 Å]", "B": "4 Fe at 2.00 Å and 2 Y at 2.73 Å [BFe₄Y₂ octahedron]"}, "shortest_distances_of_other_pairs_Å": {"Y–Fe": 3.38}, "lowest_mixture_of_other_formulas": [{"formula": "Fe2B", "space_group": "I4/mcm", "share_of_atoms": 0.5, "formation_energy_eV_per_atom": -0.243, "structure_is_from": "the Materials Project"}, {"formula": "YGa2", "space_group": "P6/mmm", "share_of_atoms": 0.5, "formation_energy_eV_per_atom": -0.773, "structure_is_from": "the Materials Project"}], "energy_above_that_mixture_meV_per_atom": 123}, "structure": {"cell": {"a": 4.005, "c": 5.45}, "sites": [["Y", "1a", 0, 0, 0], ["Fe", "2e", 0, 0.5, 0.5], ["Ga", "2h", 0.5, 0.5, 0.2292], ["B", "1b", 0, 0, 0.5]], "relaxed_in": "r²SCAN", "before_relaxation": {"source": "a calculated one from the Alexandria database", "space_group": "P4/mmm", "cell": {"a": 3.948, "c": 5.429}, "sites": [["Y", "1a", 0, 0, 0], ["Fe", "2e", 0, 0.5, 0.5], ["Ga", "2h", 0.5, 0.5, 0.2343], ["B", "1b", 0, 0, 0.5]]}}, "notes_on_the_results": {"notes": ["The formation energy is relative to hcp Y (ferromagnetic in r²SCAN, unlike the real metal; the moments lower that metal by about 40 meV per Y atom), ferromagnetic bcc Fe, α-Ga and α-rhombohedral B.", "In its magnetic order, a distortion strains the crystal by up to 1.2%, which is averaged out in the structure that is given."]}, "run_times": {"relaxation_and_ground_state": ["The learned potential PET-OMat, first guess at the structure, which DFT may not use (6 atoms): 11 s on 4 vCPUs (AMD EPYC).", "r²SCAN single point, 12 runs: from 6 s (6 atoms, 490 k-points, light settings) to 21 s (12 atoms, 256 k-points, spin-polarised, light settings) on 4 vCPUs (AMD EPYC), summing to 2.8 min.", "r²SCAN single point, 9 runs (spin-polarised): from 7 s (12 atoms, 245 k-points, light settings) to 41 s (24 atoms, 243 k-points) on 16 vCPUs (AMD EPYC), summing to 2.2 min.", "r²SCAN relaxation, 3 runs (spin-polarised): from 9 s (6 atoms, 490 k-points, 6 steps) to 44 s (24 atoms, 147 k-points, 5 steps) on 16 vCPUs (AMD EPYC), summing to 65 s.", "r²SCAN single point, 2 runs (6 atoms, spin-polarised, light settings): 22 s (512 k-points) and 26 s (490 k-points) on 4 vCPUs (AMD EPYC).", "r²SCAN single point with band energies (12 atoms, 504 k-points, bands at 225 k-points, spin-polarised): 22 s on 16 vCPUs (AMD EPYC).", "Together these used 74 vCPU-minutes."]}}